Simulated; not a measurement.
{"formula": "InGaN2", "space_group": "I-42d", "property": "Pockels effect", "method": {"name": "r²SCAN perturbation theory for χ⁽²⁾, the Raman tensors, the Born charges and the vibrations at Γ, in a clamped cell at 0 K and at low optical frequency", "program": "The DFT code, with our own scripts for combining those by Veithen, Gonze and Ghosez's formula", "known_error": "In our tests on three crystals whose gaps in r²SCAN are under 1.5 eV, CdSe's r was 0.9 times the measured one, GaAs's 1.4 times, and CuCl's had the wrong sign."}, "notes": ["r is in Voigt's notation, with x, y and z along a, b and c. Symmetry gives the entries that aren't listed, and all change sign in the inverted crystal.", "Each largest value is over all polarisations of the light and directions of the field. The field's sense, which isn't given, is the one that makes r positive, and its parts' signs follow that.", "A field E changes the refractive index n by −n³rE/2."], "values": {"largest_r_pm_per_V": 1.85, "largest_n3r_pm_per_V": 34.1, "largest_n3r_over_the_permittivity_along_the_field_pm_per_V": 2.84, "of_the_largest_r": {"light_polarised": "at θ = 52° from z and φ = 45° from x", "field": "at θ = 61° from z and φ = 45° from x", "electrons_part_pm_per_V": 0.09, "ions_part_pm_per_V": 1.76, "clamped_permittivity_along_the_field": 12.0, "vibrations_that_give_most": [{"frequency_cm-1": 498, "part_pm_per_V": 1.28, "kinetic_energy": "87% on N"}, {"frequency_cm-1": 486, "part_pm_per_V": 0.52, "kinetic_energy": "86% on N"}]}, "r_pm_per_V": {"r41": 1.66, "r63": 1.47}, "electrons_parts_pm_per_V": {"r41": 0.08, "r63": 0.08}, "ions_parts_pm_per_V": {"r41": 1.58, "r63": 1.38}, "refractive_indices_for_light_polarised": {"across c": 2.647, "along c": 2.634}}, "structure": {"cell": {"a": 4.771, "c": 9.364}, "sites": [["In", "4a", 0, 0, 0], ["Ga", "4b", 0, 0, 0.5], ["N", "8d", 0.2863, 0.25, 0.125]], "relaxed_in": "r²SCAN", "starting_structure": "a calculated one from the Alexandria database"}, "ground_state": {"method": "r²SCAN", "program": "dft", "energy_above_hull_meV_per_atom": 33, "magnetic_order": "none"}, "notes_on_the_results": {"notes": ["The electrons' response keeps r²SCAN's own gap, which is about 0.8 eV on its k-mesh, though a mesh can miss the band edges. The cell is clamped, as above its acoustic resonances, so the part that a piezoelectric strain adds is left out.", "The product n³r is largest for about the same light and field as r.", "The ratio of n³r to the clamped permittivity along the field is largest for about the same light and field as r.", "The remaining notes are on the crystal's structure and ground state.", "At its size, the gap in r²SCAN is typically 20 to 40% too narrow, by our tests, and can be under half the real one."]}, "run_times": {"this_property": ["r²SCAN DFPT Raman tensors and χ⁽²⁾ with their ground state (8 atoms, 5×5×5 k-mesh, 9×9×9 k-mesh for the density and further k-points of its own for the field's response): 3.0 min on 16 vCPUs (AMD EPYC).", "r²SCAN DFPT Γ-point phonons, permittivity and Born charges with their ground state (8 atoms, 400 k-points, further k-points of its own for the field's response): 30 s on 16 vCPUs (AMD EPYC).", "Together these used 57 vCPU-minutes."]}}